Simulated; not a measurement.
{"formula": "SrWON2", "space_group": "P1", "property": "point defect", "of": {"defect": "O on N's site", "site": ["N", "1a", 0.5114, 1.0057, 0.5053]}, "method": {"name": "DD-RSH-CAM supercell at one k-point, with the atoms held where r²SCAN left them after a search in PBEsol, and corrected for its size", "program": "VASP 6.6.1, with our DFT code for the band gap and the permittivities, and pydefect 0.10.1 for the correction"}, "caution": "Some of these results are doubtful; see the notes after them.", "values": {"stable_charges": null, "transition_levels": null}, "structure": {"cell": {"a": 5.613, "b": 5.664, "c": 9.802, "alpha": 74.53, "beta": 73.71, "gamma": 60.72}, "sites": [["Sr", "1a", 0, 0, 0], ["Sr", "1a", 0.2345, 0.2729, 0.2445], ["Sr", "1a", 0.4874, 0.5349, 0.4836], ["Sr", "1a", 0.7432, 0.7678, 0.7451], ["W", "1a", 0.1028, 0.1576, 0.6115], ["W", "1a", 0.386, 0.3946, 0.8575], ["W", "1a", 0.6352, 0.6164, 0.1075], ["W", "1a", 0.8409, 0.9211, 0.3731], ["O", "1a", 0.2469, 0.7507, 0.2658], ["O", "1a", 0.2693, 0.1867, 0.7797], ["O", "1a", 0.4949, 0.0039, 0.036], ["O", "1a", 0.773, 0.7159, 0.2675], ["N", "1a", 0.0091, 0.5044, 0.5214], ["N", "1a", 0.2609, 0.7146, 0.7431], ["N", "1a", 0.4762, 0.5272, 0.0013], ["N", "1a", 0.5114, 1.0057, 0.5053], ["N", "1a", 0.7396, 0.2472, 0.2466], ["N", "1a", 0.7596, 0.2258, 0.7665], ["N", "1a", 0.9836, 0.507, 1.0007], ["N", "1a", 0.9972, 0.029, 0.4967]], "relaxed_in": "r²SCAN", "starting_structure": "a calculated one from the Open Quantum Materials Database"}, "ground_state": {"method": "r²SCAN", "program": "our DFT code", "energy_above_hull_meV_per_atom": 0, "magnetic_order": "none"}, "notes_on_the_results": {"notes": ["Charges from +1 to −1 were calculated, in a supercell of 60 atoms whose images lie 9.7 Å apart. There, at one mean-value k-point, away from Γ, VASP relaxed twelve defect structures with PBEsol, and then, with r²SCAN, the best at each charge that the defect held. A relaxation stops, often at its first step in the second functional, once it is predicted to gain under 4 meV more in the first or 8 meV in the second, and that gain is counted. One that runs out of steps may have up to 50 meV left. The size correction (after Kumagai and Oba) uses a static permittivity of 26 to 74 by axis. Of three sites it is on the one that is lowest at a charge of +1, by 0.06 and 0.23 eV in PBEsol. Its other charges were started only there, and on another site its levels may differ. Of the eight sites that N has, only three were calculated.", "VASP then ran DD-RSH-CAM on three of the defect's structures and on the perfect cell, with the atoms held. Those are the states that were stable in r²SCAN or might become so, and the hybrid hasn't tested any other charge. The valence-band top is the perfect cell's highest level, moved by r²SCAN's step from its k-point to the true top, and the gap of 1.5 eV is DD-RSH-CAM's by our DFT code. These values leave out spin–orbit coupling, which narrows the ground state's gap by 0.02 eV. DD-RSH-CAM's share of exact exchange falls from 100% at short range to 12% at long range, which is the inverse of the crystal's electronic permittivity, and is half way between at 0.3 Å. Where a band edge is made of d levels whose shell isn't full, DD-RSH-CAM's gap can be far too wide: by 1 to 3 eV in the monoxides from MnO to NiO (Liu et al., 2020, J. Phys.: Condens. Matter 32, 015502). In our tests it is 0.7 eV too wide in TiO₂, whose shell is empty, and in LiCoO₂, whose cobalt has no moment, it is 6.5 eV where HSE06 gives 4.2.", "Its levels in DD-RSH-CAM aren't settled, since at a charge of −1 a carrier has a wide orbital, which in so small a cell gains up to 0.2 eV too much by exchange with itself.", "Counting from the valence-band top, the study from r²SCAN's energies, in HSE06's gap of 1.4 eV, has (+1/0) shallow, under 0.01 eV from the conduction-band bottom by a hydrogen-like model.", "These further numbers aren't settled. By DD-RSH-CAM's own states, at +1, 0 and −1, (+1/0) lies 0.19 eV below the conduction-band bottom, and (0/−1) lies 0.07 eV below the conduction-band bottom. The energy of so spread an electron depends on the cell. At its one k-point, the perfect crystal's lowest empty level lies 0.46 eV above the conduction-band bottom, and the electron gains up to 0.24 eV by exchange with itself.", "The remaining notes are on the crystal's structure and ground state.", "At its size, the gap in r²SCAN is typically 20 to 40% too narrow, by our tests, and can be under half the real one."], "on_the_method": {"known_error": "This sort of defect wasn't checked systematically, but donors' levels deeper than 0.1 eV were 0.4 eV from measured ones on average, and anion vacancies' 0.2 eV."}}, "run_times": {"this_property": ["Our DFT code, r²SCAN DFPT permittivity and Born charges with their ground state (20 atoms, 108 k-points, further k-points of its own for the field's response): 2.0 min on 16 vCPUs (AMD EPYC).", "Our DFT code, RPA@r²SCAN dielectric matrix at one q-point with its ground state (20 atoms, 4 k-points, 1,075 empty bands, 150 eV screening cutoff): 53 s on 16 vCPUs (AMD EPYC).", "Our DFT code, DD-RSH-CAM single point (20 atoms, 75 k-points): 3.1 min on 32 vCPUs (AMD EPYC).", "Our DFT code, DD-RSH-CAM's screened stand-in single point with band energies (20 atoms, 75 k-points, bands at 1 k-point): 3.3 min on 32 vCPUs (AMD EPYC).", "Our DFT code, r²SCAN single point (20 atoms, 32 k-points): 16 s on 4 vCPUs (AMD EPYC).", "Our DFT code, HSE06 single point with band energies (20 atoms, 75 k-points, bands at 1 k-point): 3.2 min on 32 vCPUs (AMD EPYC).", "Our DFT code, r²SCAN single point with band energies (20 atoms, 75 k-points, bands at 4 k-points): 12 s on 16 vCPUs (AMD EPYC).", "Our DFT code, r²SCAN DFPT Γ-point phonons, permittivity and Born charges with their ground state (20 atoms, 108 k-points, further k-points of its own for the field's response): 4.7 min on 16 vCPUs (AMD EPYC).", "pydefect, finite-size charge corrections, 14 runs: 2 to 3 s each on 4 vCPUs (Intel Xeon), summing to 29 s.", "Its runs, timed or not, include those on the perfect crystal, and the semilocal search for the defect's structures."]}}